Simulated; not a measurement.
{"formula": "Co7B3", "space_group": "P6_3mc", "property": "Bader charges", "method": {"name": "r²SCAN, with Bader's analysis of the density", "program": "our DFT code", "known_error": "In our tests on over 100 crystals, our DFT code's and VASP's mean charges of an element differed by 0.01 e in the median, and by about 0.3 e at most, in perchlorates, where our DFT code's match a calculation with all the electrons."}, "notes": ["Sites are numbered by element in the order of the structure's list, and are given only where an element's atoms differ by 0.05 e or more.", "A Bader charge is not an oxidation state: in a salt it's usually smaller, and in an alloy it also counts how the atoms share the space.", "Our own script averages the atoms' charges, and gives any maximum of the density on a bond between two like atoms of a non-metal or metalloid to those atoms.", "Electrons between the atoms, as in an electride, count as an atom's unless the density has a maximum there.", "The remaining notes are on the crystal's structure and ground state.", "r²SCAN puts the magnetic metals Cr, Fe and Co too low in energy beside many of their compounds, so one that has been made can seem unstable, most of all where that element is among its competing phases.", "r²SCAN can give a metal moments that are too large, or that the real one lacks, and can choose the wrong order."], "values": {"mean_charges_e": {"Co": 0.17, "B": -0.4}, "charges_of_unlike_sites_e": {"Co1": 0.12, "Co2": 0.17, "Co3": 0.19}, "mean_basin_volumes_Å3": {"Co": 9.7, "B": 7.3}}, "structure": {"cell": {"a": 6.962, "c": 4.285}, "sites": [["Co", "2b", "1/3", "2/3", 0], ["Co", "6c", 0.1234, 0.8766, 0.2074], ["Co", "6c", 0.4596, 0.5404, 0.4911], ["B", "6c", 0.1882, 0.8118, 0.7694]], "relaxed_in": "r²SCAN", "starting_structure": "a guess, made by putting other elements into another crystal's structure, and relaxing or resizing it with learned potentials"}, "ground_state": {"method": "r²SCAN", "program": "our DFT code", "energy_above_hull_meV_per_atom": 38, "magnetic_order": "ferromagnetic"}, "run_times": {"this_property": ["Our DFT code, r²SCAN single point with Bader charges (20 atoms, 588 k-points, spin-polarised): 97 s on 16 vCPUs (AMD EPYC)."]}}